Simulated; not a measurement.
{"formula": "EuNiSi2", "space_group": "Cmcm", "property": "magnetic ground state among collinear orders", "method": {"name": "r²SCAN", "program": "dft", "known_error": "On compounds whose moments are Eu's in our tests, it told rightly whether a magnet has a net moment or is an antiferromagnet in 40 of 65, gave a net moment to 25 of the 51 antiferromagnets, and gave moments to all 6 that have no magnetic order. Its competing phases and elements may have used one too. Put on one zero, their energies agreed within 0.13 meV per atom in nine of ten, but about one magnetic run in fifty ended in another state."}, "notes": ["The moments are spins alone, and a site's is that within a sphere whose radius is about 0.4 of its atom's shortest bond.", "r²SCAN puts Eu's filled 4f levels too high, which narrows the gap of a compound of divalent Eu or closes it, and its volume can be 5% too small. It also binds trivalent Eu too weakly, by about 0.6 eV for each Eu atom beyond its usual error, in our test against measurement.", "r²SCAN can choose the wrong magnetic order in a metal."], "caution": "Some of these results are doubtful; see the notes after them.", "values": {"magnetic_order": "antiferromagnetic", "kind_of_order_is_decided_in_this_method": true, "net_moment_μB_per_formula_unit": 0.0, "site_moments_μB": {"Eu": [6.65, -6.65], "Ni": [0.04, -0.04]}, "list_of_orders": [{"order": "the ground state's order (spins opposed in all of the Eu–Eu pairs at 4.01 Å, half at 4.07 Å, all at 4.15 Å and half at 5.52 Å)", "energy_meV_per_magnetic_atom": -29}, {"order": "spins opposed in all of the Eu–Eu pairs at 4.01 Å, half at 4.07 Å, none at 4.15 Å and half at 5.52 Å", "energy_meV_per_magnetic_atom": -18.5}, {"order": "spins opposed in none of the Eu–Eu pairs at 4.01 Å, all at 4.07 Å, all at 4.15 Å and half at 5.52 Å", "energy_meV_per_magnetic_atom": -17.0}, {"order": "spins opposed in none of the Eu–Eu pairs at 4.01 Å, all at 4.07 Å, none at 4.15 Å and all at 5.52 Å", "energy_meV_per_magnetic_atom": -9.5}, {"order": "parallel spins", "energy_meV_per_magnetic_atom": 0}]}, "structure": {"cell": {"a": 4.15, "b": 16.455, "c": 4.015}, "sites": [["Eu", "4c", 0, 0.1074, 0.25], ["Ni", "4c", 0, 0.319, 0.25], ["Si", "4c", 0, 0.4585, 0.25], ["Si", "4c", 0, 0.7504, 0.25]], "relaxed_in": "r²SCAN", "starting_structure": "a calculated one from the Materials Project"}, "ground_state": {"method": "r²SCAN", "program": "dft", "energy_above_hull_meV_per_atom": 0}, "notes_on_the_results": {"notes": ["By their coarse meshes of k-points, the list's energies can be several meV off.", "Spins are opposed in all of the Eu–Eu pairs at 4.01 Å and in half at 4.06 Å.", "This is the lowest state found from eight collinear starts. The list's distances and energies, per Eu, are from rougher runs with fewer k-points, on the structure relaxed from parallel spins. With the two compared states relaxed and with the full k-points, this state lies 30 meV per Eu below parallel spins. The list leaves out further states, from −7.0 up."]}}